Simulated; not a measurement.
{"molecule": "Hf(OMe)3", "what": "How trimethoxohafnium ionises, takes up an electron and breaks into ions, in the gas", "formula": "C3H9HfO3", "ligands": {"OMe": "methoxo"}, "about": "Each species is calculated as one molecule in vacuum, in its lowest form found. Molecules are chosen to fill series, and some have never been made.", "series": ["The ions of M(OMe)3, in the gas", "The ions of Hf(OMe)2X, in the gas", "The ions of HfX3, in the gas", "The ions of HfCp₃₋ₙ(OMe)ₙ, in the gas", "The ions of HfCl₃₋ₙ(OMe)ₙ, in the gas", "The ions of Hf(NMe2)₃₋ₙ(OMe)ₙ, in the gas", "The ions of Hf(OMe)ₙ, in the gas", "Ions by the loss of OMe from M(OMe)3, in the gas", "Ions by the loss of OMe from Hf(OMe)2X, in the gas", "Ions by the loss of X from Hf(OMe)2X, in the gas", "Ions by the loss of X from HfX3, in the gas", "Ions by the loss of OMe from HfCp₃₋ₙ(OMe)ₙ, in the gas", "Ions by the loss of OMe from HfCl₃₋ₙ(OMe)ₙ, in the gas", "Ions by the loss of OMe from Hf(OMe)ₙ, in the gas"], "method": {"program": "PySCF 2.15.1, with density fitting. Our own code converges most of its orbitals, by direct minimisation, moves the atoms, and does some of its sums in a faster order.", "structures": "Relaxed in ωB97X-D3(BJ) and def2-TZVP (def2-SVP on C and H past 12 atoms), with core potentials beyond Kr, and with diffuse s and p functions for an anion. Differences of its forces gave the harmonic vibrations. Hirshfeld's charges and spins rest on spherical, spin-restricted Hartree–Fock atoms in their ground configurations, with fractional fillings.", "search": "A neutral's shapes, conformers and spins were searched with the learned potential OrbMol-v2, and then with DFT. Each ion was relaxed in its likely spins, first in def2-SVP, from the neutral's structure, from forms that the potential proposed and, with up to 8 atoms, from stretched and bent ones. It's the lowest form that any start reached, even if its bonds changed. Other isomers weren't searched for, and may lie lower.", "energies": "Differences of single points on those structures, with all electrons and scalar relativity (X2C), in x2c-TZVPPall with diffuse s, p and d functions (on H, x2c-TZVPall with a diffuse s). Each electronic state is the lowest found in ωB97X-D3(BJ), and the other methods start from it. Open shells are unrestricted, and so is a singlet where that was found to lower it. The main method is ωB97M-V, whose VV10 term is added after convergence, and B2GP-PLYP is a double hybrid. Each species has the spin that is lowest in ωB97M-V, unless all three other functionals put another lower. PBE0, and r²SCAN more so, tend to spread a hole or an extra electron too widely, which makes such ions too stable. An anion counts only if it holds its electron, in ωB97M-V and at its own structure, since the energy of one that doesn't depends on the basis.", "CCSD(T)": "On BHandHLYP's determinant of the same state, in x2c-QZVPPall with diffuse s to f functions (on H, x2c-TZVPPall with diffuse s and p). The empty orbitals are cut to the natural ones with fillings over about 10⁻⁴, and MP2 adds the rest. The valence is correlated, with the outer core of groups 1 to 12 and the filled d shell of groups 13 and 14. It isn't extrapolated to a complete basis.", "shared_terms": "Every method's value includes the same spin–orbit shift, from two-component X2C with Boettger's screening, in a split-valence basis, with 30% exact and 70% non-collinear Slater exchange, whose spin part is scaled where a transition metal's spin would otherwise change. In tests that scaling itself lowered a state by up to 0.14 eV (2% of an ionisation energy), and which states had it isn't recorded. The shift can also miss much of a degenerate level's lowering, which matters most in small radicals of heavy metals. Adiabatic values and thresholds are for 0 K, with the same unscaled zero-point energies. Vertical ones have none. An affinity is positive where the anion lies below the neutral.", "neutrals_whose_search_was_refined_in_PBE0-D3(BJ)_in_dft": ["Hf(OMe)3", "OCH3"]}, "checks_against_measurements": ["On 24 measured vertical ionisation energies of transition metals' compounds (d⁰ and d¹⁰ halides and oxides, metallocenes and two carbonyls), ωB97M-V is off by a mean of 0.22 eV (2.3%), which passes the limit of 5% that was set beforehand, as do its trends. It had no case like this one, so this counts as unchecked.", "On 23 measured adiabatic ionisation energies of transition metals' compounds (small oxides, carbonyls, Cp compounds and three monofluorides), ωB97M-V is off by a mean of 0.22 eV (2.9%), which passes the limit of 5% that was set beforehand, as do its trends. It had no case like this one, so this counts as unchecked.", "On 36 measured adiabatic electron affinities of transition metals' compounds (mostly oxides and carbonyls, with only two halides), ωB97M-V is off by a mean of 0.20 eV (9.8%), which passes the limit of 12% that was set beforehand, as do its trends. It had no case like this one, so this counts as unchecked.", "On 14 measured vertical detachment energies (two thirds of them of metal halides' closed-shell anions), ωB97M-V is off by a mean of 0.13 eV (2.7%), but that is too few to judge. It gave no value for 1 more. Its mean signed error is -2.0%, and its largest is 0.22 eV. Its differences between related molecules are 17% off, and 5 of the 5 that are clearly not zero have the right sign. The other methods' mean errors are PBE0-D3(BJ) 11.1% on 14, r²SCAN-D4 15.0% on 14, B2GP-PLYP-D3(BJ) 5.4% on 14, CCSD(T) 1.2% on 14.", "On 16 measured thresholds of dissociative ionisation (of halomethanes, three hydrides and three carbonyls), ωB97M-V is off by a mean of 0.25 eV (2.1%), which passes the limit of 3% that was set beforehand, as do its trends. It had no case like this one, so this counts as unchecked.", "Vertical affinities and the other thresholds have no check of their own."], "check_of_the_search": "120 of these molecules, of up to 25 atoms, were drawn at random and calculated again from other starts, with twice the search. Of 63 main-group ones, 59 kept their ionisation energies and adiabatic affinity within 0.05 eV (about 0.5% of an ionisation energy), and in 1 a value changed by over 0.2 eV or only one search found the ion. Of 57 with a transition metal, 54 kept their ionisation energies and adiabatic affinity within 0.05 eV (about 0.5% of an ionisation energy), and in none a value changed by over 0.2 eV or only one search found the ion.", "check_in_a_second_code": "Psi4 1.11 repeated ωB97M-V's single points for 56 small molecules drawn at random, from its own first guess and with no search for the electronic state. Of 99 adiabatic ionisation energies and affinities, 88 agree within 0.02 eV (about 0.2% of an ionisation energy, or 1% of an affinity), and 9 differ by over 0.1 eV. In 8 of those Psi4's total energies are the higher, as they would be if it stopped in a higher state. The median difference is 0.3 meV. ", "ionisation": {"vertical_ionisation_energy": {"eV": {"ωB97M-V": 6.22, "PBE0-D3(BJ)": 6.28, "r²SCAN-D4": 6.34, "B2GP-PLYP-D3(BJ)": 6.17, "CCSD(T)": 6.2}, "agreement": "They agree on its sign, and span 0.17 eV (3% of ωB97M-V's).", "of_which_eV": {"spin–orbit": 0.0}}, "adiabatic_ionisation_energy": {"eV": {"ωB97M-V": 5.93, "PBE0-D3(BJ)": 5.97, "r²SCAN-D4": 5.99, "B2GP-PLYP-D3(BJ)": 5.9, "CCSD(T)": 5.96}, "agreement": "They agree on its sign, and span 0.09 eV (2% of ωB97M-V's).", "of_which_eV": {"zero-point": 0.05, "spin–orbit": -0.04}}, "the_ion's_relaxation_from_the_neutral's_structure_in_ωB97M-V_eV": -0.29, "the_orbital_that_is_emptied_in_ωB97M-V": {"percent_on": {"Hf 5d": 53, "Hf 6s": 42, "beyond the free atoms' filled and partly filled shells": 5}, "rms_radius_Å": 1.7, "without_that_electron_it_is_a": "singlet"}}, "attachment": {"vertical_electron_affinity": {"eV": {"ωB97M-V": 0.28, "PBE0-D3(BJ)": 0.24, "r²SCAN-D4": 0.19, "B2GP-PLYP-D3(BJ)": 0.33, "CCSD(T)": 0.43}, "agreement": "They agree on its sign, and span 0.24 eV (86% of ωB97M-V's).", "of_which_eV": {"spin–orbit": 0.0}}, "adiabatic_electron_affinity": {"eV": {"ωB97M-V": 0.34, "PBE0-D3(BJ)": 0.29, "r²SCAN-D4": 0.22, "B2GP-PLYP-D3(BJ)": 0.37, "CCSD(T)": 0.48}, "agreement": "They agree on its sign, and span 0.26 eV (76% of ωB97M-V's).", "of_which_eV": {"zero-point": 0.07, "spin–orbit": -0.01}}, "anion's_vertical_detachment_energy": {"eV": {"ωB97M-V": 0.36, "PBE0-D3(BJ)": 0.31, "r²SCAN-D4": 0.26, "B2GP-PLYP-D3(BJ)": 0.4, "CCSD(T)": 0.5}, "agreement": "They agree on its sign, and span 0.24 eV (67% of ωB97M-V's).", "of_which_eV": {"spin–orbit": 0.0}}, "the_ion's_relaxation_from_the_neutral's_structure_in_ωB97M-V_eV": 0.0, "the_extra_electron's_orbital_in_the_relaxed_anion_in_ωB97M-V": {"percent_on": {"Hf 6s": 48, "Hf 5d": 39, "beyond the free atoms' filled and partly filled shells": 8}, "rms_radius_Å": 2.5, "without_that_electron_it_is_a": "doublet"}}, "breaking": {"a_threshold_is": "The least energy that an electron has to bring, for two parts at rest in their lowest forms. An ion can appear later than that, since no barrier or rate of breaking is calculated, and attachment happens only at the molecule's resonances, which aren't calculated either. A negative threshold means that the step gives out energy. To break a bond into neutrals or an ion pair, an electron usually has to excite the molecule first, which can take several eV more than the energy given. Only the breaks that are listed were calculated, and another, such as one within a ligand or the loss of H2 or HX, may need less.", "breaks": [{"parts": [{"species": "Hf(OMe)2", "name": "dimethoxohafnium", "spins": {"Hf(OMe)2": "singlet", "Hf(OMe)2⁺": "doublet", "Hf(OMe)2⁻": "doublet"}, "in_ωB97M-V_eV": {"adiabatic ionisation energy": 6.32, "adiabatic electron affinity": 0.1}}, {"species": "OCH3", "name": "methoxy radical", "spins": {"OCH3": "doublet", "OCH3⁺": "singlet", "OCH3⁻": "singlet"}, "in_ωB97M-V_eV": {"adiabatic ionisation energy, to OCH3⁺ (rearranged)": 7.17, "adiabatic electron affinity": 1.46}, "notes": ["OCH3⁺ has 1 stretched or broken C–H bond (1.89 Å) and 1 new O–H contact at a bonding distance (0.98 Å).", "In the search's def2-SVP, the lowest form with the neutral's bonds is a triplet 3.5 eV higher, which may not be a minimum."]}], "thresholds": [{"bond dissociation energy at 0 K": "Hf(OMe)3 → Hf(OMe)2 + OCH3", "eV": {"ωB97M-V": 4.71, "PBE0-D3(BJ)": 4.84, "r²SCAN-D4": 5.19, "B2GP-PLYP-D3(BJ)": 4.88, "CCSD(T)": 4.81}, "agreement": "They agree on its sign, and span 0.48 eV (10% of ωB97M-V's).", "of_which_eV": {"zero-point": -0.12, "spin–orbit": 0.04}}, {"dissociative ionisation": "e⁻ + Hf(OMe)3 → Hf(OMe)2⁺ + OCH3 + 2 e⁻", "eV": {"ωB97M-V": 11.03, "PBE0-D3(BJ)": 10.85, "r²SCAN-D4": 10.92, "B2GP-PLYP-D3(BJ)": 11.03, "CCSD(T)": 11.16}, "agreement": "They agree on its sign, and span 0.31 eV (3% of ωB97M-V's).", "of_which_eV": {"zero-point": -0.09, "spin–orbit": 0.0}, "dissociation_energy_of_Hf(OMe)3⁺_into_these_in_ωB97M-V_eV": 5.1}, {"dissociative ionisation": "e⁻ + Hf(OMe)3 → Hf(OMe)2 + OCH3⁺ (rearranged) + 2 e⁻", "eV": {"ωB97M-V": 11.89, "PBE0-D3(BJ)": 12.21, "r²SCAN-D4": 12.63, "B2GP-PLYP-D3(BJ)": 12.05, "CCSD(T)": 11.95}, "agreement": "They agree on its sign, and span 0.74 eV (6% of ωB97M-V's).", "of_which_eV": {"zero-point": -0.01, "spin–orbit": 0.04}, "dissociation_energy_of_Hf(OMe)3⁺_into_these_in_ωB97M-V_eV": 5.95}, {"dissociative attachment": "e⁻ + Hf(OMe)3 → Hf(OMe)2⁻ + OCH3", "eV": {"ωB97M-V": 4.61, "PBE0-D3(BJ)": 4.58, "r²SCAN-D4": 4.69, "B2GP-PLYP-D3(BJ)": 4.78, "CCSD(T)": 4.68}, "agreement": "They agree on its sign, and span 0.20 eV (4% of ωB97M-V's).", "of_which_eV": {"zero-point": -0.18, "spin–orbit": -0.04}, "dissociation_energy_of_Hf(OMe)3⁻_into_these_in_ωB97M-V_eV": 4.95}, {"dissociative attachment": "e⁻ + Hf(OMe)3 → Hf(OMe)2 + OCH3⁻", "eV": {"ωB97M-V": 3.25, "PBE0-D3(BJ)": 3.47, "r²SCAN-D4": 3.8, "B2GP-PLYP-D3(BJ)": 3.38, "CCSD(T)": 3.27}, "agreement": "They agree on its sign, and span 0.55 eV (17% of ωB97M-V's).", "of_which_eV": {"zero-point": -0.15, "spin–orbit": 0.04}, "dissociation_energy_of_Hf(OMe)3⁻_into_these_in_ωB97M-V_eV": 3.59}, {"ion pair": "e⁻ + Hf(OMe)3 → Hf(OMe)2⁺ + OCH3⁻ + e⁻", "eV": {"ωB97M-V": 9.57, "PBE0-D3(BJ)": 9.48, "r²SCAN-D4": 9.53, "B2GP-PLYP-D3(BJ)": 9.53, "CCSD(T)": 9.62}, "agreement": "They agree on its sign, and span 0.14 eV (1% of ωB97M-V's).", "of_which_eV": {"zero-point": -0.12, "spin–orbit": 0.0}}]}], "notes": ["In ωB97M-V the lowest dissociative ionisation here is e⁻ + Hf(OMe)3 → Hf(OMe)2⁺ + OCH3 + 2 e⁻, at 11.03 eV. It's the lowest in the other methods too.", "In ωB97M-V the lowest dissociative attachment here is e⁻ + Hf(OMe)3 → Hf(OMe)2 + OCH3⁻, at 3.25 eV. It's the lowest in the other methods too."]}, "structures": [{"species": "Hf(OMe)3", "spin": "doublet", "⟨S²⟩_in_ωB97M-V": 0.75, "in_ωB97X-D3(BJ)": {"parts": [{"part": "Hf", "count": 1, "Hirshfeld_charge_e": 0.66, "Hirshfeld_spin": 0.95}, {"part": "OMe", "count": 3, "distances_Å": {"Hf–O": 1.929}, "Hirshfeld_charge_e": -0.22, "Hirshfeld_spin": 0.02}], "angles_degrees": {"O–Hf–O": [120]}, "zero_point_energy_eV": 3.384, "atoms_Å": "Hf 0.000 0.000 0.000; C -3.076 -1.062 0.683; O -1.785 -0.618 0.394; H -3.766 -0.824 -0.146; H -3.461 -0.583 1.601; H -3.086 -2.156 0.835; C 1.452 -0.856 -2.866; O 0.846 -0.493 -1.662; H 0.701 -1.220 -3.590; H 2.191 -1.660 -2.703; H 1.975 0.006 -3.316; C 1.626 1.911 2.182; O 0.942 1.106 1.269; H 0.936 2.616 2.677; H 2.414 2.497 1.675; H 2.105 1.292 2.962"}}, {"species": "Hf(OMe)3⁺", "spin": "singlet", "starts_relaxed": {"by the learned potential": 32, "by DFT": 2}, "in_ωB97X-D3(BJ)": {"parts": [{"part": "Hf", "count": 1, "Hirshfeld_charge_e": 1.24}, {"part": "OMe", "count": 3, "distances_Å": {"Hf–O": 1.875}, "Hirshfeld_charge_e": -0.08}], "angles_degrees": {"O–Hf–O": [113]}, "zero_point_energy_eV": 3.435, "atoms_Å": "Hf 0.000 0.000 0.000; C -3.280 -0.096 0.159; O -1.861 -0.177 0.147; H -3.654 -0.019 -0.873; H -3.595 0.786 0.736; H -3.687 -1.004 0.627; C 0.947 0.148 -3.143; O 0.610 -0.029 -1.773; H 0.031 0.148 -3.752; H 1.597 -0.680 -3.462; H 1.480 1.101 -3.272; C 1.101 2.652 1.599; O 0.688 1.430 0.998; H 0.221 3.193 1.976; H 1.627 3.268 0.856; H 1.778 2.428 2.435"}}, {"species": "Hf(OMe)3⁻", "spin": "singlet", "spins_relaxed": ["singlet", "triplet"], "starts_relaxed": {"by the learned potential": 56, "by DFT": 5}, "in_ωB97X-D3(BJ)": {"parts": [{"part": "Hf", "count": 1, "Hirshfeld_charge_e": 0.11}, {"part": "OMe", "count": 3, "distances_Å": {"Hf–O": 1.955}, "Hirshfeld_charge_e": -0.37}], "angles_degrees": {"O–Hf–O": [120]}, "zero_point_energy_eV": 3.315, "atoms_Å": "Hf 0.000 0.000 0.000; C -3.085 -1.061 0.685; O -1.811 -0.632 0.376; H -3.819 -0.737 -0.081; H -3.427 -0.660 1.661; H -3.136 -2.168 0.748; C 1.480 -0.869 -2.857; O 0.872 -0.501 -1.676; H 0.756 -1.320 -3.566; H 2.283 -1.615 -2.685; H 1.939 0.003 -3.367; C 1.631 1.913 2.188; O 0.930 1.118 1.306; H 0.958 2.604 2.735; H 2.387 2.535 1.666; H 2.168 1.303 2.944"}}], "run_times": ["ωB97X-D3(BJ) relaxations of a neutral species, with its vibrations, and its single points in four functionals and with spin–orbit coupling, and its ions at that structure, its Hartree–Fock orbitals and its dipole in small fields, in PySCF, 2 runs (11 to 16 atoms): 1,083 to 1,121 s each on 8 vCPUs (AMD EPYC, Intel Xeon).", "CCSD(T) in a quadruple-zeta basis, in PySCF, 6 runs (16 atoms): 577 to 5,440 s each on 32 vCPUs (AMD EPYC).", "search over the ions' shapes, conformers and spins, with the learned potential OrbMol-v2, 3 runs (5 to 16 atoms): 34 to 99 s each on 4 vCPUs (AMD EPYC).", "ωB97X-D3(BJ) relaxations of a cation, with its vibrations, and its single points in four functionals and with spin–orbit coupling, in PySCF, 2 runs (11 to 16 atoms): 555 to 770 s each on 8 vCPUs (AMD EPYC).", "ωB97X-D3(BJ) relaxations of an anion, with its vibrations, and its single points in four functionals and with spin–orbit coupling, in PySCF, 2 runs (11 to 16 atoms): 1,166 to 1,238 s each on 8 vCPUs (AMD EPYC).", "search over shapes, conformers and spins, with the learned potential OrbMol-v2 (11 atoms): 39 s on 4 vCPUs (AMD EPYC).", "CCSD(T) in a quadruple-zeta basis, in PySCF, 5 runs (11 atoms): 170 to 2,488 s each on 16 vCPUs (AMD EPYC, Intel Xeon).", "ωB97X-D3(BJ) relaxations of a neutral species, with its vibrations, and its single points in four functionals and with spin–orbit coupling, and its ions at that structure, its Hartree–Fock orbitals and its dipole in small fields, in PySCF (5 atoms): 64 s on 4 vCPUs (AMD EPYC).", "CCSD(T) in a quadruple-zeta basis, in PySCF, 3 runs (5 atoms): 11 to 30 s each on 4 vCPUs (AMD EPYC).", "ωB97X-D3(BJ) relaxations of a cation, with its vibrations, and its single points in four functionals and with spin–orbit coupling, in PySCF (5 atoms): 71 s on 4 vCPUs (AMD EPYC).", "ωB97X-D3(BJ) relaxations of an anion, with its vibrations, and its single points in four functionals and with spin–orbit coupling, in PySCF (5 atoms): 70 s on 4 vCPUs (AMD EPYC)."]}